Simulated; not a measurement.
{"formula": "Na4Sc3VO8", "space_group": "R-3m", "property": "refractive index and optical absorption", "method": {"name": "r²SCAN+U by independent particles, moved to HSE06's gap, without excitons, local fields, phonons or spin–orbit coupling", "program": "dft", "known_error": "We have no test on magnets, and in our tests on 54 other crystals with direct gaps over 1.2 eV, it missed the refractive index measured below the gap by 3% on average."}, "notes": ["In a magnet one shift for all transitions is crude, and those within an ion's own shell, which colour many such crystals, are missing.", "The onsets share the error of HSE06's gap. In our tests on seven magnetic oxides of Ti or V, HSE06's gap was 0.9 to 2.2 eV wider than the measured one.", "The remaining notes are on the crystal's structure and ground state.", "In our tests on oxides, the gap in r²SCAN with a U missed measured ones by 0.5 eV on average, and was about as often too wide as too narrow.", "r²SCAN+U can choose the wrong magnetic order, or give one to a crystal that really has none."], "caution": "Some of these results are doubtful; see the notes after them.", "values": {"refractive_index_at_long_wavelengths": 1.85, "electronic_permittivity": 3.44, "refractive_index_at_589_nm": 1.89, "refractive_index_at_589_nm_by_polarisation": {"across c": 1.93, "along c": 1.8}, "birefringence_at_long_wavelengths": 0.117, "birefringence_at_589_nm": 0.127, "abbe_number": 37, "onset_of_direct_absorption_at_1_per_μm_eV": 3.28, "onset_above_band_gap_eV": 0.24, "onset_of_direct_absorption_at_10_per_μm_eV": 5.55, "direct_absorption_at_589_nm_per_μm": 0, "efficiency_of_an_ideal_solar_cell_0.5_μm_thick_by_direct_absorption_percent": 0.6}, "structure": {"cell": {"a": 6.242, "c": 16.151}, "sites": [["Na", "3a", 0, 0, 0], ["Na", "9e", 0.5, 0, 0], ["Sc", "9d", 0.5, 0, 0.5], ["V", "3b", 0, 0, 0.5], ["O", "6c", 0, 0, 0.2348], ["O", "18h", 0.1634, 0.8366, 0.568]], "relaxed_in": "r²SCAN+U (U = 1 eV on V)", "starting_structure": "a calculated one from the Alexandria database"}, "ground_state": {"method": "r²SCAN+U", "program": "dft", "energy_above_hull_meV_per_atom": 12, "magnetic_order": "antiferromagnetic"}, "notes_on_the_results": {"notes": ["Every transition is moved up by 1.50 eV, which makes the least direct gap 3.19 eV, as in HSE06. The band gap in HSE06 is 3.05 eV, and without phonons nothing is absorbed between the two. The calculated cell, of 32 atoms, is nearly 8 copies of a smaller one, whose bands it folds together, so the least direct gap here may be an indirect gap of that smaller cell.", "The transition across r²SCAN+U's least direct gap is forbidden or nearly so: its Kane energy 2|p|²/m is under 0.01 eV. No transition at that point up to 3.0 eV higher has a mean Kane energy of 1 eV.", "Some polarisation reaches 1 per μm at 3.23 eV, and each has done so by 4.29 eV. But they don't all reach it at once until 5.03 eV. By axis, it is first reached at 3.26 eV across c and 3.31 eV along c.", "Up to 10 eV, the mean ε₂, smoothed by 0.1 eV, has peaks of 0.88 at 5.7 eV, 5.1 at 7.4 eV and 4.8 at 9.2 eV.", "Sunlight (AM1.5G) offers 1.6 mA/cm² above the band gap of 3.05 eV, of which a film 500 nm thick on a mirror, with no reflection at its front, absorbs 0.2 by direct transitions. With only the radiative loss of a perfect absorber with that gap, a film's efficiency would be 0.6%.", "The order of its spins splits polarisations that the given structure makes alike, so the spread of the onsets is unsure, and the birefringence may owe something to that order."]}, "run_times": {"this_property": ["HSE06 single point with band energies (32 atoms, 24 k-points, bands at 5 k-points, spin-polarised): 3.7 min on 16 vCPUs (Intel Xeon).", "r²SCAN+U single point with independent-particle optics (32 atoms, 108 k-points, 254 bands, k·p interpolation between the k-points, spin-polarised): 87 s on 16 vCPUs (AMD EPYC).", "r²SCAN+U single point with independent-particle optics (32 atoms, 108 k-points, 1 k-point for the optics, 84 empty bands, spin-polarised): 25 s on 16 vCPUs (AMD EPYC).", "Together these used 89 vCPU-minutes."]}}